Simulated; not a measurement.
{"formula": "Sr3Hf2O7", "space_group": "I4/mmm", "property": "relaxed structure and formation energy", "method": {"name": "r²SCAN", "program": "dft", "known_error": "On oxides and halides in our tests, it missed measured formation enthalpies by 0.07 eV per atom and volumes by 1% on average. Its competing phases and elements may have used one too. Put on one zero, their energies agreed within 0.13 meV per atom in nine of ten, but about one magnetic run in fifty ended in another state."}, "notes": ["A learned potential took the relaxation's first steps, and DFT finished it. No distortion of lower symmetry was looked for, except any that an order of spins or orbitals brings, so the crystal may be unstable against one.", "The values with spin–orbit coupling rest on a further run, with no atom moved. All the others leave it out.", "The hull is built from a list of measured and predicted phases of these elements, in the same method. Most of those were relaxed by a learned potential and then loosely by DFT, which in a few left the potential's cell as it was.", "In our tests the cohesive energies of 22 transition metals missed by 0.4 eV per atom on average, and a compound carries its elements' errors in proportion.", "A label such as Sr1 counts that element's sites, in the structure's order.", "The formation energy is relative to fcc Sr (ferromagnetic in r²SCAN, unlike the real metal; the moments lower that metal by about 8 meV per Sr atom), hcp Hf and O₂ molecules.", "The relaxed crystal is itself among the listed phases, one from the Materials Project.", "The gap in r²SCAN is typically 20 to 30% too narrow, by our tests."], "values": {"formation_energy_eV_per_atom": -3.512, "energy_above_hull_meV_per_atom": 27, "cohesive_energy_eV_per_atom": 6.68, "band_gap_eV": 4.28, "gap_is_direct": false, "least_direct_gap_eV": 4.41, "density_g_per_cm3": 6.89, "volume_Å3_per_atom": 14.7, "magnetic_order": "none", "formation_energy_with_spin_orbit_eV_per_atom": -3.511, "band_gap_with_spin_orbit_eV": 4.26, "least_direct_gap_with_spin_orbit_eV": 4.34, "dimensions_of_bonding": 3, "is_polar": false, "nearest_neighbours_Å": {"Hf–O": 2.05, "Sr–O": 2.4}, "neighbours": {"Sr1": "12 O at 2.90 Å [SrO₁₂ cuboctahedron]", "Sr2": "9 O (1 at 2.40, 4 at 2.77 and 4 at 2.92 Å)", "Hf": "6 O (4 at 2.05, 1 at 2.07 and 1 at 2.08 Å) [HfO₆ octahedron]", "O1": "2 Hf at 2.08 Å (180° apart) and 4 Sr at 2.90 Å", "O2": "1 Hf at 2.07 Å and 5 Sr (1 at 2.40 and 4 at 2.92 Å)", "O3": "2 Hf at 2.05 Å (178° apart) and 4 Sr (2 at 2.77 and 2 at 2.90 Å)"}, "shortest_distances_of_other_pairs_Å": {"Sr–Hf": 3.43, "Sr–Sr": 3.9}, "lowest_mixture_of_other_formulas": [{"formula": "SrHfO3", "space_group": "Pnma", "share_of_atoms": 0.833, "formation_energy_eV_per_atom": -3.652, "structure_is_from": "the Materials Project"}, {"formula": "SrO", "space_group": "Fm-3m", "share_of_atoms": 0.167, "formation_energy_eV_per_atom": -2.976, "structure_is_from": "the Materials Project"}], "energy_above_that_mixture_meV_per_atom": 27}, "structure": {"cell": {"a": 4.108, "c": 20.902}, "sites": [["Sr", "2a", 0, 0, 0], ["Sr", "4e", 0, 0, 0.1865], ["Hf", "4e", 0, 0, 0.4004], ["O", "2b", 0, 0, 0.5], ["O", "4e", 0, 0, 0.3014], ["O", "8g", 0, 0.5, 0.0979]], "relaxed_in": "r²SCAN", "before_relaxation": {"source": "a calculated one from the Alexandria database", "space_group": "I4/mmm", "cell": {"a": 4.132, "c": 21.034}, "sites": [["Sr", "2a", 0, 0, 0], ["Sr", "4e", 0, 0, 0.1866], ["Hf", "4e", 0, 0, 0.4004], ["O", "2b", 0, 0, 0.5], ["O", "4e", 0, 0, 0.3017], ["O", "8g", 0, 0.5, 0.0979]]}}, "notes_on_the_results": {"notes": ["Through its 12 O, Sr1 shares faces with 6 Sr and 8 Hf, and corners with 12 Sr. Through its 9 O, Sr2 shares faces with 5 Sr and 4 Hf, edges with 4 Sr, and corners with 8 Sr and 1 Hf. Through its 6 O, Hf shares faces with 8 Sr, and corners with 1 Sr and 5 Hf (Hf–O–Hf 178 to 180°).", "Another structure of this formula, one from the Materials Project in space group Ccce, lies 15 meV per atom below the crystal. That structure has a formation energy of −3.528 eV per atom and 14.6 Å³ per atom, and is listed with 24 atoms in its primitive cell. On its own mesh of k-points, that structure's gap is 4.8 eV in r²SCAN.", "No moments survive from a start with parallel spins.", "The band gap is indirect, from the zone-boundary point k = (0.5, 0.5, 0) to Γ. The least direct gap lies at Γ. Here k is in the reciprocal axes of the conventional cell."]}, "run_times": {"relaxation_and_ground_state": ["The learned potential PET-MAD, first guess at the structure, which DFT may not use (12 atoms): 14 s on 4 vCPUs (AMD EPYC).", "r²SCAN single point, 3 runs (12 atoms): from 7 s (49 k-points) to 26 s (64 k-points, spin-polarised) on 4 vCPUs, summing to 42 s.", "r²SCAN relaxation (12 atoms, 64 k-points, 5 steps): 12 s on 4 vCPUs (Intel Xeon).", "r²SCAN single point with band energies, 2 runs (12 atoms, 64 k-points): 8 s (bands at 11 k-points) and 10 s (bands at 52 k-points) on 4 vCPUs (AMD EPYC).", "r²SCAN+SOC single point with band energies (12 atoms, 49 k-points, bands at 9 k-points): 17 s on 4 vCPUs (AMD EPYC).", "Together these used 6.9 vCPU-minutes."]}}